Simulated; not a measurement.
{"formula": "BaGeAs2", "space_group": "I-42d", "property": "infrared spectrum", "method": {"name": "r²SCAN+rVV10, from the harmonic vibrations at Γ and the Born charges, with the response to a field in r²SCAN", "program": "dft", "known_error": "In our tests of r²SCAN on 200 measured infrared and Raman lines of 41 crystals, half of the frequencies were within 1.6% and nine in ten within 7%, soft ones worst, but no intensity was compared with a measurement."}, "notes": ["By symmetry, the optical modes are A1 + 3B1, seen in Raman spectra alone; 3B2 + 6E, seen in both Raman and infrared spectra; and 2A2, seen in neither.", "Only a few kinds of bond are examined in naming a mode's motion, so it may also stretch others.", "The lines are at their harmonic, transverse frequencies. Stability away from Γ wasn't calculated. Intensities are areas, averaged over directions and for a mole of the formula as it's written. A relative one has the largest as 100, and is null where symmetry forbids the line. Brackets give the direction of the field that is absorbed. Only the main shares of the kinetic energy are given."], "caution": "Some of these results are doubtful; see the notes after them.", "structure": {"cell": {"a": 7.458, "c": 8.034}, "sites": [["Ba", "4a", 0, 0, 0], ["Ge", "4b", 0, 0, 0.5], ["As", "8d", 0.3405, 0.25, 0.125]], "relaxed_in": "r²SCAN+rVV10", "starting_structure": "a calculated one from the Alexandria database"}, "values": {"infrared_active_lines": 9, "strongest_line_cm-1": null}, "ground_state": {"method": "r²SCAN+rVV10", "program": "dft", "energy_above_hull_meV_per_atom": 43, "magnetic_order": "none"}, "notes_on_the_results": {"notes": ["In r²SCAN+rVV10 the gap is only 0.29 eV, under the 0.3 eV that we ask of an infrared spectrum. So the spectrum's numbers are only as calculated, and none but the number of lines counts as a value.", "The Born charges, as means over directions and each element's atoms, are 2.71 for Ba, 2.41 for Ge and −2.56 for As. A line's dipole needn't follow from the mean Born charges, since their principal values run from 1.49 to 2.87 for Ge and from −3.32 to −1.77 for As.", "The remaining notes are on the crystal's structure and ground state.", "In r²SCAN+rVV10, a gap as narrow as this crystal's is often half the real one, or less."]}, "run_times": {"this_property": ["r²SCAN+rVV10 finite-difference Γ-point phonons with their ground state (8 atoms, 192 k-points): 3.0 min on 16 vCPUs (Intel Xeon).", "r²SCAN DFPT permittivity and Born charges with their ground state (8 atoms, 192 k-points, 8×8×8 k-mesh for the density and further k-points of its own for the field's response): 2.6 min on 16 vCPUs (Intel Xeon).", "Together these used 90 vCPU-minutes."]}}